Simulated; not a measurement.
{"formula": "C8H10Br3Cu2NO2", "space_group": "P-1", "property": "refractive index and optical absorption", "method": {"name": "r²SCAN+rVV10 by independent particles, moved to HSE06's gap, without excitons, local fields, phonons or spin–orbit coupling", "program": "dft", "known_error": "In our tests on 54 crystals with direct gaps over 1.2 eV, it missed the refractive index measured below the gap by 3% on average, while Abbe numbers were about a quarter too high, and absorption near the edge was often only half the measured."}, "notes": ["The onsets share the error of HSE06's gap. In our tests on 80 compounds of Cu or Ag, HSE06 missed the measured gap by 0.35 eV on average, and was usually too narrow.", "Coordinates of k are in the reciprocal axes of the conventional cell.", "The remaining notes are on the crystal's structure and ground state.", "r²SCAN binds monovalent Cu in halides too weakly against divalent Cu and the metal, by 0.3 to 0.5 eV for each Cu atom in our tests against measurement. So it makes the real CuCl, CuBr and CuI unstable, and halides with less Cu too stable.", "r²SCAN+rVV10 puts Cu's and Ag's filled d levels too high, so such a compound's gap is typically 0.6 to 1.1 eV too narrow, and can close."], "caution": "Some of these results are doubtful; see the notes after them.", "structure": {"cell": {"a": 7.763, "b": 8.517, "c": 10.116, "alpha": 86.56, "beta": 71.36, "gamma": 79.53}, "sites": [["N", "2i", 0.1463, 0.0196, 0.2588], ["H", "2i", 0.0763, 0.8715, 0.1364], ["H", "2i", 0.1291, 0.7133, 0.5039], ["H", "2i", 0.2035, 0.1767, 0.3807], ["H", "2i", 0.2624, 0.0324, 0.7568], ["H", "2i", 0.2691, 0.2775, 0.6446], ["H", "2i", 0.2932, 0.427, 0.5123], ["H", "2i", 0.3398, 0.4577, 0.6714], ["H", "2i", 0.3807, 0.8521, 0.2569], ["H", "2i", 0.3646, 0.9147, 0.0903], ["H", "2i", 0.4236, 0.0468, 0.1943], ["Cu", "2i", 0.0577, 0.585, 0.068], ["Cu", "2i", 0.3642, 0.4354, 0.0674], ["C", "2i", 0.0215, 0.9608, 0.2179], ["C", "2i", 0.0907, 0.8064, 0.5814], ["C", "2i", 0.0939, 0.1349, 0.3559], ["C", "2i", 0.164, 0.9854, 0.722], ["C", "2i", 0.222, 0.8682, 0.6195], ["C", "2i", 0.3432, 0.9545, 0.1954], ["C", "2i", 0.3459, 0.3712, 0.5947], ["C", "2i", 0.4239, 0.8109, 0.5572], ["O", "2i", 0.4604, 0.6954, 0.465], ["O", "2i", 0.4605, 0.1345, 0.4118], ["Br", "2i", 0.1275, 0.5449, 0.2852], ["Br", "2i", 0.2047, 0.2624, 0.9718], ["Br", "2i", 0.3493, 0.6817, 0.9004]], "relaxed_in": "r²SCAN+rVV10", "starting_structure": "a measured one from the Crystallography Open Database"}, "values": {"refractive_index_at_long_wavelengths": 1.89, "electronic_permittivity": 3.56, "refractive_index_at_589_nm": 1.92, "refractive_index_at_589_nm_by_polarisation": {"at 45° from b": 1.8, "at 5° from a": 1.96, "at 46° from b": 2.0}, "birefringence_at_long_wavelengths": 0.185, "birefringence_at_589_nm": 0.205, "abbe_number": null, "onset_of_direct_absorption_at_1_per_μm_eV": 1.4, "onset_above_band_gap_eV": 0.02, "onset_of_direct_absorption_at_10_per_μm_eV": 4.12, "direct_absorption_at_589_nm_per_μm": 3.9, "efficiency_of_an_ideal_solar_cell_0.5_μm_thick_by_direct_absorption_percent": 28.0}, "ground_state": {"method": "r²SCAN+rVV10", "program": "dft", "energy_above_hull_meV_per_atom": 188, "magnetic_order": "none"}, "notes_on_the_results": {"notes": ["Every transition is moved up by 1.13 eV, which makes the least direct gap 1.40 eV, as in HSE06. That is also its band gap, to within 0.02 eV.", "The transition across r²SCAN+rVV10's least direct gap, at the zone-boundary point k = (0, 0.5, 0.5), is forbidden or nearly so: its Kane energy 2|p|²/m is under 0.01 eV. No transition at that point up to 3.0 eV higher has a mean Kane energy of 1 eV.", "Some polarisation reaches 1 per μm at 1.40 eV, and at 1.49 eV all of them do, a spread of 0.09 eV. The first polarisation lies at 48° from c and the last at 32° from c, 80° apart.", "Up to 8 eV, the mean ε₂, smoothed by 0.1 eV, has 5 peaks, of which the lowest in energy and the most prominent are 0.57 at 1.5 eV, 0.96 at 4.2 eV, 3.6 at 6.0 eV and 3.0 at 6.8 eV.", "Light of 589 nm lies above the direct gap, so the index there is the real part of a complex one, which we haven't tested and which can change fast with the wavelength. The mean index doesn't rise from 656 nm to 486, where it is 2.02 and 1.83, so it has no Abbe number.", "Sunlight (AM1.5G) offers 33.7 mA/cm² above the band gap of 1.38 eV, of which a film 500 nm thick on a mirror, with no reflection at its front, absorbs 28.3. With only the radiative loss of a perfect absorber with that gap, a film's efficiency would be 28.0%. That is as uncertain as the absorption near the edge.", "The shift exceeds the gap that it corrects, so the strength of the absorption near the edge is uncertain. Local fields would lower the index and the absorption most for light polarised perpendicular to its chains.", "The remaining notes are on the crystal's structure and ground state.", "Its volume ends 7% smaller than in the measured structure from which it began. The calculation leaves out thermal and zero-point expansion."]}, "run_times": {"this_property": ["HSE06 single point with band energies (52 atoms, 18 k-points, bands at 7 k-points): 45 s on 32 vCPUs (AMD EPYC).", "r²SCAN+rVV10 single point with independent-particle optics (52 atoms, 60 k-points, 259 bands, k·p interpolation between the k-points): 86 s on 16 vCPUs (AMD EPYC).", "r²SCAN+rVV10 single point with independent-particle optics (52 atoms, 60 k-points, 1 k-point for the optics, 59 empty bands): 54 s on 16 vCPUs (AMD EPYC).", "Together these used 61 vCPU-minutes."]}}